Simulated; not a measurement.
{"formula": "CoRu5Al6", "space_group": "Immm", "property": "Mössbauer parameters", "of": {"nucleus": "99Ru"}, "method": {"name": "r²SCAN", "program": "dft", "known_error": "In our tests its isomer shifts missed 11 measured ones by 0.06 mm/s on average, of a range of 1.9."}, "notes": ["The parameters are for atoms at rest. Velocities are for the γ ray of 89.4 keV. The coupling is eQVzz, for the excited level's tabulated quadrupole moment Q of +231 mb (Stone, IAEA, INDC(NDS)-0833, 2021). A site's number counts its element's sites in the structure's order.", "The hyperfine field rests on the calculated magnetic order, leaves out its orbital and dipolar parts, which can be as large, and isn't given as a value. In our tests on two oxides, with parallel spins, it was 0.9 and 2.9 times the measured one.", "The isomer shift is against Ru metal, from the density at the nucleus by a straight line that is fitted to the measured shifts of 11 sites. Four of those are complex ions, which we calculated in salts of our own choice. We haven't compared this nucleus's calculated couplings with measured ones.", "The gradients are those of the magnetic state, whose order, uneven filling of the orbitals or slight distortion can give a site a gradient or an asymmetry that the structure's symmetry forbids.", "The remaining notes are on the crystal's structure and ground state.", "r²SCAN puts the magnetic metals Cr, Fe and Co too low in energy beside many of their compounds, so one that has been made can seem unstable, most of all where that element is among its competing phases."], "caution": "The crystal's structure or ground state is in some doubt; see the notes after the results.", "values": {"sites": {"Ru1": {"isomer_shift_mm_per_s": -0.35, "quadrupole_coupling_mm_per_s": 0.32, "Vzz_1e21_V_per_m2": 4.18, "asymmetry": 0.04, "Vzz_axis": "along b", "contact_hyperfine_field_T": null}, "Ru2": {"isomer_shift_mm_per_s": -0.39, "quadrupole_coupling_mm_per_s": -0.07, "Vzz_1e21_V_per_m2": -0.9, "asymmetry": 0.23, "Vzz_axis": "along b", "contact_hyperfine_field_T": null}, "Ru3": {"isomer_shift_mm_per_s": -0.36, "quadrupole_coupling_mm_per_s": -0.16, "Vzz_1e21_V_per_m2": -2.11, "asymmetry": 0.31, "Vzz_axis": "along b", "contact_hyperfine_field_T": null}}, "mean_isomer_shift_mm_per_s": -0.37}, "structure": {"cell": {"a": 4.185, "b": 5.95, "c": 12.546}, "sites": [["Co", "2a", 0, 0, 0], ["Ru", "2d", 0.5, 0, 0.5], ["Ru", "4i", 0, 0, 0.334], ["Ru", "4j", 0.5, 0, 0.1639], ["Al", "4h", 0, 0.2524, 0.5], ["Al", "8l", 0, 0.2484, 0.1663]], "relaxed_in": "r²SCAN", "starting_structure": "a calculated one from the Alexandria database"}, "ground_state": {"method": "r²SCAN", "program": "dft", "energy_above_hull_meV_per_atom": 9, "magnetic_order": "antiferromagnetic"}, "notes_on_the_results": {"notes": ["At Ru1 the calculation gives a contact hyperfine field of zero.", "At Ru2 the calculation gives a contact hyperfine field of size 1.1 T.", "At Ru3 the calculation gives a contact hyperfine field of zero.", "By Löwdin's projections, Ru1's d orbitals hold 7.64 electrons, and dxy + dx²−y² − (dxz + dyz)/2 − dz² is −0.05, with z along the axis of Vzz; Ru2's d orbitals hold 7.62 electrons, and dxy + dx²−y² − (dxz + dyz)/2 − dz² is −0.02, with z along the axis of Vzz; Ru3's d orbitals hold 7.65 electrons, and dxy + dx²−y² − (dxz + dyz)/2 − dz² is 0.00, with z along the axis of Vzz. These counts move charge from anions to cations, so they compare only between sites with like neighbours, and to about 0.03 electron. A positive imbalance makes Vzz more positive, but uneven p orbitals, which aren't counted, often outweigh it.", "The remaining notes are on the crystal's structure and ground state.", "Only some starts reach its moments, and DFT often gives such a metal moments that the real one lacks, so this one's may not be real."]}, "run_times": {"this_property": ["r²SCAN single point with electric field gradients, 2 runs (24 atoms, spin-polarised): 67 s (288 k-points) and 2.0 min (600 k-points) on 16 vCPUs (AMD EPYC).", "r²SCAN single point (24 atoms, 288 k-points, spin-polarised): 90 s on 16 vCPUs (AMD EPYC).", "Together these used 74 vCPU-minutes."]}}